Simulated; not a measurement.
{"formula": "CaSb2F12", "space_group": "P-1", "property": "band gap under pressure", "method": {"name": "r²SCAN+rVV10, from cells of slightly less and more volume with the shape and atoms relaxed, at 0 K", "program": "dft", "known_error": "In our tests of r²SCAN on nine mostly stiff crystals without moments, the gap's dE/d ln V was on average 1.0 eV from the measured one and its dE/dP 7 meV per GPa, though a soft crystal's error per GPa can be many times that."}, "notes": ["Its molecules, chains or layers are only weakly bound to one another, so the modulus, and any slope per GPa, is rough.", "The slopes leave out spin–orbit coupling, which can change them.", "The remaining notes are on the crystal's structure and ground state.", "The gap of a halide in r²SCAN+rVV10 is typically 25 to 35% too narrow, by our tests."], "caution": "Some of these results are doubtful; see the notes after them.", "structure": {"cell": {"a": 5.076, "b": 5.645, "c": 8.608, "alpha": 105.23, "beta": 90.65, "gamma": 115.41}, "sites": [["Ca", "1a", 0, 0, 0], ["Sb", "2i", 0.2349, 0.4784, 0.7255], ["F", "2i", 0.1685, 0.741, 0.2862], ["F", "2i", 0.1938, 0.7225, 0.629], ["F", "2i", 0.2155, 0.7169, 0.9308], ["F", "2i", 0.2929, 0.2723, 0.8587], ["F", "2i", 0.2928, 0.2584, 0.5413], ["F", "2i", 0.3472, 0.2907, 0.216]], "relaxed_in": "r²SCAN+rVV10", "starting_structure": "a guess, made by putting other elements into another crystal's structure, and relaxing or resizing it with learned potentials"}, "values": {"gap_slope_with_pressure_meV_per_GPa": -2.0, "gap_slope_with_log_volume_eV": 0.04, "least_direct_gap_slope_with_log_volume_eV": 0.08, "hydrostatic_bulk_modulus_GPa": 18.9}, "ground_state": {"method": "r²SCAN+rVV10", "program": "dft", "energy_above_hull_meV_per_atom": 0, "band_gap_eV": 5.94, "band_gap_with_spin_orbit_eV": 5.94, "magnetic_order": "none"}, "notes_on_the_results": {"notes": ["With 2% less and more volume (steps of 0.02 in ln V), and the shape and atoms relaxed, the pressure changes by +0.41 and −0.35 GPa, which is a bulk modulus of 18.9 GPa. Each 1% of volume changes a by 0.50%, b by 0.57% and c by 0.22%, and the angles too.", "The r²SCAN+rVV10 gap changes by 0 meV when squeezed and by +1 meV when stretched, so dE/d ln V is 0.04 eV and dE/dP is −2.0 meV per GPa.", "The least direct gap changes by −2 meV when squeezed and by +2 meV when stretched, so its dE/d ln V is 0.08 eV and its dE/dP is −4.1 meV per GPa.", "A slope of under 1 eV in the volume is within the method's error, so even its sign is unsure."]}, "run_times": {"this_property": ["r²SCAN+rVV10 relaxation in a fixed cell, 11 runs (15 atoms, 210 k-points): from 15 s (1 step) to 35 s (5 steps) on 16 vCPUs (AMD EPYC), summing to 5.3 min.", "r²SCAN+rVV10 single point with band energies, 3 runs (15 atoms, 48 k-points, bands at 96 k-points): 10 to 13 s each on 16 vCPUs (AMD EPYC), summing to 34 s.", "Together these used 93 vCPU-minutes."]}}